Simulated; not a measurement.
{"formula": "EuI3", "space_group": "Cmcm", "property": "band gap", "method": {"name": "HSE06, without phonons or spin–orbit coupling", "program": "dft", "known_error": "In our tests HSE06 left no gap in two magnets that are measured to have one of about 1 eV or more."}, "notes": ["The calculation keeps the crystal's symmetry, so it could miss a gap that needs orbitals or charges to order, or atoms to pair.", "The remaining notes are on the crystal's structure and ground state.", "r²SCAN can make the volume of a compound of divalent Eu 5% too small."], "caution": "The crystal's structure or ground state is in some doubt; see the notes after the results.", "structure": {"cell": {"a": 4.301, "b": 14.221, "c": 9.887}, "sites": [["Eu", "4c", 0, 0.2454, 0.25], ["I", "4c", 0, 0.5836, 0.25], ["I", "8f", 0, 0.1409, 0.5659]], "relaxed_in": "r²SCAN+rVV10", "starting_structure": "a calculated one, made by putting other elements into a structure from the Materials Project or the Crystallography Open Database and relaxing it with the learned potential PET-OMat"}, "values": {"band_gap_eV": 0.0}, "ground_state": {"method": "r²SCAN+rVV10", "program": "dft", "energy_above_hull_meV_per_atom": 27, "band_gap_eV": 0.0, "band_gap_with_spin_orbit_eV": 0.0, "magnetic_order": "ferromagnetic", "kind_of_order_is_decided_in_this_method": false}, "notes_on_the_results": {"notes": ["It isn't counted as a half-metal in HSE06: the minority spin has a gap of 3.45 eV, but the Fermi level lies at or beyond its lower edge.", "The remaining notes are on the crystal's structure and ground state.", "The magnetic order is undecided, since the lowest states are too close to rank with confidence.", "r²SCAN puts europium's filled 4f states too high, which often closes a gap, and then makes its magnetic order unreliable. In that functional the crystal's electrons nearly fill whole bands, so the real one may well be a semiconductor.", "r²SCAN+rVV10 can choose the wrong magnetic order in a metal."]}, "run_times": {"this_property": ["HSE06 single point with band energies (8 atoms, 81 k-points, bands at 11 k-points, spin-polarised): 1.8 min on 16 vCPUs (Intel Xeon).", "HSE06 single point with band energies (8 atoms, 81 k-points, bands at 11 k-points, spin-polarised): 87 s on 32 vCPUs (AMD EPYC).", "PBEsol+U single point, 2 runs (8 atoms, 12 k-points, spin-polarised): 7 to 14 s each on 4 vCPUs (Intel Xeon).", "PBEsol+U search for the lowest filling of the orbitals (8 atoms, 12 k-points, spin-polarised, light settings): 72 s on 4 vCPUs (Intel Xeon).", "Together these used 81 vCPU-minutes."]}}